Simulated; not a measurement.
{"material": "amorphous SiO₂/largely crystalline HfO₂ with an oxide layer of 75% P and 25% Ta", "family": "dipole layers between amorphous silica and largely crystalline hafnia", "design": {"dopant": "Ta", "codopant": "P", "share": 75}, "added_cations_1e14_per_cm2": {"P": 5.44, "Ta": 1.81}, "method": "Learned potentials made this structure. NEP89 quenched the two films, and PET-MAD relaxed them, and then, with every mass set to 25 u, melted the middle of the stack at 5000 K, held it at 3200 K for 4.5 ps, cooled it to 1400 K in 9 ps and then to 100 K, and relaxed it. r²SCAN at 500 eV (PAW, Γ point, dipole correction) then relaxed it for up to 12 steps, towards 0.12 eV/Å. Atoms tagged 0 stayed where the potentials put them, and those tagged 2 moved as one body. The undoped stacks' and crystalline oxides' values were calculated beforehand in the DFT code, with the same PAW files. A threshold shift is the vacuum step of a blank, which is the same stack with a layer of HfO₂, less this stack's. In trials with P alone, no chain of bonds joined the silica to the hafnia in 3 of 16 cells. The shift of such a cell is that of two separate faces with the oxide between them, and not of a bonded gate stack.", "check_against_measurements": "This method missed its check: for six elements, differences between mean shifts were 0.32 V off, where 0.25 was allowed and predicting no change gives 0.44. That supports a large change's direction, and not its size. The other quantities are unchecked.", "limits": "There is no silicon channel, gate metal or fixed charge, and the layer was put at the interface by hand. The potentials have no explicit long-range electrostatics. PET-MAD's energies favour large dipoles more than r²SCAN's do, so it probably exaggerates differences between layers. The slab's free faces can set its gap. The melt's height is fixed by an assumed volume for each oxide, which the added thickness mostly repeats.", "note": "This is one small glass. Its step scatters from glass to glass by 0.6 to 1.2 V, depending on the layer, so only the mean of many is a prediction. A state's shares are as the DFT code divides it among the atoms, and another division would give other shares.", "zero_of_the_shifts": "The blank only adds HfO₂ to HfO₂, which should shift nothing, yet its vacuum step lies 0.26 ± 0.05 V from that of the stack with no layer, for an unknown cause. So the zero of these shifts is unsure by about that much, and those from the blank were mostly more negative than the measured ones.", "left_out_of_the_mean_because": "the gap was under 0.2 eV", "r2SCAN": {"vacuum_step_hafnia_less_silica_eV": -4.187, "slab_gap_eV": 0.053, "highest_filled_state_shares": {"O": 0.93, "Si": 0.07, "Hf": 0.0, "Ta": 0.0, "P": 0.0}, "lowest_empty_state_shares": {"O": 0.39, "Si": 0.0, "Hf": 0.58, "Ta": 0.03, "P": 0.0}, "threshold_shift_V": 2.759, "largest_force_left_eV_per_angstrom": 0.431, "dopants": {"P": {"effective_coordination_number": 3.96, "oxygen_bond_angstrom": 1.538, "share_of_its_oxygens_on_Si": 0.13, "share_of_its_oxygens_on_Hf": 0.61}, "Ta": {"effective_coordination_number": 5.49, "oxygen_bond_angstrom": 1.962, "share_of_its_oxygens_on_Si": 0.17, "share_of_its_oxygens_on_Hf": 0.42}}, "Si_O_Si_bridges": 44, "oxygens_on_one_Si": 8, "O_O_bonds": 0}, "structure_from_the_learned_potentials": {"cell_angstrom": [10.5, 10.5, 30.0], "elements": "O Si Si Si O O O Si O O O Si Si O Si O Si Si Si O Si O O Si O O O Si Si O O O O O Si O O Si O O Si O O O O Si O O Si O O O O Si O Si O O O Si Si O O Si O O O O O O O O O O O O O O O Hf O O O Hf O O O Hf O O Hf O Hf O O O O Hf O O O Hf O O Hf O O Hf Hf Hf O O O Hf O Hf O O O O O Hf Hf Hf Hf O O O Hf Hf O O Hf O O O Hf Hf Hf O Hf O O O Ta O O P O O P O P O O P O O O O O O O O O O O O O P Ta P", "tags": "0011110000011011100100011010011000111010011111001101010011111000110111101221211111121212122121112112222112212112212122121212211112221222112122211111111111111111111111111111", "positions_angstrom": [[3.377, 3.662, 5.846], [4.443, 4.417, 6.83], [7.599, 7.221, 8.355], [3.634, 2.237, 11.399], [8.03, 6.995, 9.927], [1.181, 5.737, 11.652], [4.053, 10.207, 8.295], [3.452, 9.07, 7.292], [10.32, 10.194, 5.66], [0.429, 7.787, 6.943], [9.6, 4.135, 7.158], [3.879, 8.51, 12.254], [4.65, 10.316, 9.852], [0.727, 4.237, 5.203], [3.498, 3.279, 14.09], [3.624, 0.835, 10.625], [1.036, 7.351, 11.384], [1.226, 7.245, 8.292], [0.24, 4.218, 8.276], [2.263, 3.144, 11.247], [5.361, 7.169, 6.775], [0.87, 9.965, 8.115], [9.397, 2.346, 5.169], [10.482, 9.08, 13.608], [0.39, 0.869, 10.325], [4.699, 8.564, 6.388], [7.92, 2.332, 10.067], [9.644, 3.925, 5.571], [10.428, 0.563, 8.79], [2.382, 8.105, 11.874], [8.85, 0.057, 9.06], [4.219, 6.012, 6.708], [7.773, 5.666, 7.802], [6.551, 6.678, 5.783], [9.98, 0.887, 11.719], [4.842, 3.068, 10.713], [10.177, 3.72, 9.687], [0.819, 9.331, 6.615], [3.903, 2.112, 13.009], [2.749, 7.837, 8.13], [1.814, 3.294, 6.049], [8.349, 8.355, 7.588], [0.22, 0.048, 12.912], [3.896, 9.379, 13.628], [8.329, 4.674, 11.284], [2.442, 4.723, 11.695], [6.019, 4.172, 6.438], [0.948, 5.666, 8.388], [7.779, 0.685, 10.078], [6.224, 0.273, 9.838], [9.992, 1.498, 7.537], [10.426, 7.951, 12.444], [1.41, 1.772, 5.639], [4.655, 4.43, 9.855], [2.364, 9.515, 6.164], [7.235, 5.285, 6.293], [4.586, 7.042, 12.667], [3.028, 4.596, 13.224], [0.756, 7.696, 9.831], [9.024, 3.319, 10.752], [7.345, 5.863, 10.811], [4.112, 3.984, 8.355], [5.928, 7.349, 8.302], [10.37, 1.303, 5.955], [6.982, 6.793, 12.172], [9.74, 2.49, 11.981], [1.483, 3.366, 7.647], [8.47, 0.262, 11.53], [4.61, 9.044, 10.905], [6.041, 5.238, 10.082], [3.503, 5.32, 10.605], [8.346, 4.826, 5.176], [1.754, 3.971, 17.728], [3.347, 5.322, 23.013], [10.346, 0.07, 23.01], [6.361, 1.051, 19.266], [6.846, 7.849, 22.823], [5.068, 6.456, 20.97], [3.312, 9.045, 18.984], [1.637, 10.439, 19.018], [3.562, 4.618, 19.972], [1.577, 1.443, 21.213], [4.808, 6.167, 18.544], [10.347, 3.848, 24.399], [0.29, 1.377, 18.972], [8.595, 2.554, 24.77], [1.241, 3.877, 20.421], [1.596, 1.184, 23.293], [3.332, 1.173, 19.214], [5.096, 7.806, 24.779], [3.347, 3.846, 24.396], [7.458, 2.828, 15.413], [5.098, 1.183, 23.293], [7.188, 8.577, 15.985], [0.287, 8.782, 18.747], [8.738, 4.097, 20.1], [3.345, 2.595, 22.81], [0.791, 3.372, 16.131], [1.838, 9.79, 16.974], [1.6, 4.994, 24.83], [3.346, 0.068, 23.007], [8.596, 6.44, 23.31], [1.596, 2.554, 24.764], [9.609, 4.579, 16.886], [5.891, 7.244, 16.942], [8.597, 10.25, 24.827], [10.347, 5.324, 23.018], [6.869, 8.069, 20.466], [10.346, 9.103, 24.406], [3.441, 9.454, 15.6], [1.826, 6.777, 20.803], [5.096, 2.552, 24.765], [10.339, 2.599, 22.812], [1.65, 5.355, 19.083], [5.097, 4.993, 24.829], [10.399, 8.081, 20.623], [10.338, 7.85, 22.824], [8.594, 7.807, 24.785], [8.571, 1.575, 21.143], [6.845, 2.597, 22.81], [5.988, 4.283, 19.976], [8.596, 1.187, 23.296], [6.835, 2.421, 20.521], [5.099, 6.435, 23.307], [6.848, 3.846, 24.398], [5.185, 9.169, 20.81], [1.53, 9.362, 20.873], [8.953, 9.176, 14.299], [5.003, 10.275, 18.706], [3.347, 9.102, 24.402], [6.848, 5.322, 23.015], [1.598, 10.249, 24.824], [10.338, 2.432, 20.562], [5.095, 10.249, 24.825], [1.594, 7.807, 24.777], [8.598, 4.995, 24.831], [3.157, 2.576, 20.672], [3.286, 8.291, 20.784], [6.847, 9.101, 24.405], [8.631, 6.44, 21.232], [1.597, 6.436, 23.307], [6.847, 0.069, 23.01], [3.344, 7.847, 22.822], [8.609, 8.939, 20.577], [6.501, 4.465, 15.091], [5.002, 1.91, 21.236], [5.924, 4.821, 13.123], [8.73, 5.617, 19.892], [6.084, 6.614, 14.64], [4.764, 3.657, 15.062], [4.934, 5.361, 19.814], [4.64, 10.458, 16.751], [8.372, 1.893, 16.281], [8.182, 2.06, 17.719], [10.145, 6.119, 19.435], [9.617, 5.46, 15.631], [8.378, 5.269, 14.756], [9.833, 1.974, 15.783], [1.537, 6.822, 17.561], [7.61, 6.323, 19.133], [2.294, 2.748, 15.028], [9.772, 6.952, 16.016], [1.028, 8.743, 14.849], [7.821, 0.47, 15.683], [6.224, 8.537, 18.544], [0.391, 4.948, 14.899], [9.437, 9.436, 16.744], [4.164, 7.785, 16.22], [6.412, 5.285, 16.718], [8.345, 9.491, 15.694], [0.578, 8.242, 16.856], [5.87, 6.359, 13.144]]}, "structure_after_r2SCAN": {"cell_angstrom": [10.5, 10.5, 30.0], "elements": "O Si Si Si O O O Si O O O Si Si O Si O Si Si Si O Si O O Si O O O Si Si O O O O O Si O O Si O O Si O O O O Si O O Si O O O O Si O Si O O O Si Si O O Si O O O O O O O O O O O O O O O Hf O O O Hf O O O Hf O O Hf O Hf O O O O Hf O O O Hf O O Hf O O Hf Hf Hf O O O Hf O Hf O O O O O Hf Hf Hf Hf O O O Hf Hf O O Hf O O O Hf Hf Hf O Hf O O O Ta O O P O O P O P O O P O O O O O O O O O O O O O P Ta P", "tags": "0011110000011011100100011010011000111010011111001101010011111000110111101221211111121212122121112112222112212112212122121212211112221222112122211111111111111111111111111111", "positions_angstrom": [[3.377, 3.662, 5.846], [4.443, 4.417, 6.83], [7.619, 7.272, 8.284], [3.546, 2.194, 11.334], [8.01, 7.025, 9.89], [1.053, 5.719, 11.594], [4.053, 10.207, 8.295], [3.452, 9.07, 7.292], [10.32, 10.194, 5.66], [0.429, 7.787, 6.943], [9.6, 4.135, 7.158], [3.765, 8.462, 12.03], [4.657, 10.298, 9.804], [0.727, 4.237, 5.203], [3.265, 3.176, 14.026], [3.616, 0.773, 10.614], [0.896, 7.323, 11.296], [1.226, 7.245, 8.292], [0.24, 4.218, 8.276], [2.171, 3.094, 11.158], [5.361, 7.169, 6.775], [0.87, 9.965, 8.115], [9.397, 2.346, 5.169], [10.327, 9.16, 13.37], [0.405, 0.947, 10.299], [4.699, 8.564, 6.388], [7.894, 2.351, 10.042], [9.644, 3.925, 5.571], [10.428, 0.563, 8.79], [2.245, 8.066, 11.792], [8.864, 0.062, 9.087], [4.219, 6.012, 6.708], [7.773, 5.666, 7.802], [6.551, 6.678, 5.783], [9.97, 0.986, 11.652], [4.762, 3.058, 10.72], [10.162, 3.752, 9.691], [0.819, 9.331, 6.615], [3.728, 2.034, 12.958], [2.749, 7.837, 8.13], [1.814, 3.294, 6.049], [8.354, 8.4, 7.559], [0.242, 0.123, 12.81], [3.824, 9.436, 13.313], [8.261, 4.7, 11.247], [2.296, 4.671, 11.631], [6.019, 4.172, 6.438], [0.948, 5.666, 8.388], [7.773, 0.701, 10.059], [6.216, 0.276, 9.878], [9.992, 1.498, 7.537], [10.245, 7.987, 12.277], [1.41, 1.772, 5.639], [4.592, 4.421, 9.851], [2.364, 9.515, 6.164], [7.235, 5.285, 6.293], [4.437, 7.003, 12.532], [2.784, 4.504, 13.2], [0.66, 7.716, 9.771], [8.98, 3.362, 10.713], [7.301, 5.878, 10.702], [4.112, 3.984, 8.355], [5.928, 7.349, 8.302], [10.37, 1.303, 5.955], [6.875, 6.765, 12.096], [9.705, 2.566, 11.964], [1.483, 3.366, 7.647], [8.472, 0.326, 11.526], [4.553, 8.934, 10.718], [5.959, 5.245, 10.075], [3.411, 5.279, 10.61], [8.346, 4.826, 5.176], [1.941, 4.044, 17.396], [3.246, 5.379, 22.412], [10.245, 0.128, 22.409], [6.345, 0.762, 18.876], [6.744, 7.906, 22.222], [5.076, 6.481, 20.451], [3.153, 9.19, 18.453], [1.556, 10.598, 18.569], [3.481, 4.685, 19.624], [1.438, 1.489, 20.544], [4.45, 6.296, 18.12], [10.246, 3.905, 23.798], [0.345, 1.742, 18.219], [8.494, 2.611, 24.169], [1.102, 4.019, 19.974], [1.495, 1.241, 22.692], [3.281, 1.264, 18.627], [4.994, 7.863, 24.178], [3.246, 3.903, 23.795], [7.158, 2.688, 15.22], [4.997, 1.24, 22.692], [6.976, 8.534, 15.525], [0.221, 8.974, 18.321], [8.684, 4.233, 19.543], [3.244, 2.652, 22.209], [0.688, 3.128, 16.172], [1.64, 9.959, 16.538], [1.499, 5.051, 24.229], [3.245, 0.125, 22.406], [8.495, 6.497, 22.709], [1.494, 2.611, 24.163], [9.641, 4.589, 16.877], [5.655, 7.22, 16.501], [8.496, 10.308, 24.226], [10.246, 5.381, 22.416], [6.782, 8.148, 19.922], [10.244, 9.16, 23.805], [3.264, 9.62, 15.194], [1.71, 6.831, 20.371], [4.995, 2.61, 24.164], [10.238, 2.656, 22.211], [1.597, 5.473, 18.633], [4.996, 5.05, 24.228], [10.318, 8.194, 20.11], [10.236, 7.908, 22.223], [8.492, 7.864, 24.184], [8.503, 1.678, 20.516], [6.744, 2.654, 22.21], [5.898, 4.354, 19.258], [8.495, 1.244, 22.695], [6.817, 2.41, 19.69], [4.997, 6.492, 22.706], [6.747, 3.903, 23.797], [5.05, 9.166, 20.336], [1.486, 9.426, 20.404], [8.82, 9.432, 14.088], [4.859, 10.309, 18.116], [3.245, 9.159, 23.801], [6.747, 5.379, 22.414], [1.496, 10.306, 24.223], [10.248, 2.605, 19.951], [4.994, 10.306, 24.224], [1.492, 7.864, 24.176], [8.497, 5.052, 24.23], [3.097, 2.657, 20.075], [3.206, 8.318, 20.202], [6.745, 9.158, 23.804], [8.401, 6.521, 20.643], [1.495, 6.494, 22.706], [6.746, 0.126, 22.409], [3.243, 7.904, 22.221], [8.516, 9.032, 20.064], [6.276, 4.388, 14.904], [4.941, 2.057, 20.56], [5.731, 4.757, 12.956], [8.635, 5.743, 19.298], [5.916, 6.511, 14.466], [4.541, 3.605, 14.962], [4.827, 5.412, 19.304], [4.53, 10.67, 16.216], [8.074, 1.898, 16.174], [7.85, 2.322, 17.603], [10.067, 6.291, 18.969], [9.569, 5.299, 15.496], [8.237, 5.096, 14.774], [9.526, 1.913, 15.738], [1.528, 6.971, 17.215], [7.556, 6.435, 18.48], [2.116, 2.518, 14.976], [9.803, 6.823, 15.681], [0.888, 8.74, 14.561], [7.553, 0.405, 15.836], [6.029, 8.555, 18.034], [0.232, 4.602, 14.772], [9.181, 9.218, 16.528], [3.986, 7.955, 15.843], [6.111, 5.21, 16.517], [8.13, 9.476, 15.468], [0.458, 8.28, 16.463], [5.711, 6.296, 12.954]]}, "run_times": ["melt and quench of 2 cells with the learned potential PET-MAD, 64 runs (172 atoms): 2,113 to 5,304 s each on 4 vCPUs (AMD EPYC, Intel Xeon).", "r²SCAN relaxation, 128 runs (172 atoms): 117 to 1,075 s each on 16 vCPUs (AMD EPYC, Intel Xeon).", "HSE06 single point, 4 runs (172 atoms): 440 to 732 s each on 16 vCPUs (AMD EPYC, Intel Xeon)."]}